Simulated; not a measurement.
{"material": "amorphous SiO₂/largely crystalline HfO₂ with an oxide layer of Ac, at 3.6×10¹⁴ cations/cm²", "family": "thinner and thicker dipole layers between amorphous silica and largely crystalline hafnia", "design": {"dopant": "Ac", "codopant": null, "share": 50, "cations": 4}, "added_cations_1e14_per_cm2": {"Ac": 3.63}, "method": "Learned potentials made this structure. NEP89 quenched the two films, and PET-MAD relaxed them, and then, with every mass set to 25 u, melted the middle of the stack at 5000 K, held it at 3200 K for 4.5 ps, cooled it to 1400 K in 9 ps and then to 100 K, and relaxed it. r²SCAN at 500 eV (PAW, Γ point, dipole correction) then relaxed it for up to 12 steps, towards 0.12 eV/Å. Atoms tagged 0 stayed where the potentials put them, and those tagged 2 moved as one body. The undoped stacks' and crystalline oxides' values were calculated beforehand in the DFT code, with the same PAW files. A threshold shift is the vacuum step of a blank, which is the same stack with a layer of HfO₂, less this stack's. The blank's layer has as many cations as this one. What HSE06 adds to the blank is taken from a blank with eight. No cell was tested for whether bonds still join the silica to the hafnia.", "check_against_measurements": "At this dose the method failed its check. With La, Al and Y, mean shifts from the blank were 0.165 V off, where predicting no shift gives 0.166, though the three came out in the measured order. From the stack with no layer, which wasn't the check's zero, they were 0.05 V off. The measured values were interpolated or scaled from other doses, and the other elements and quantities are unchecked at this one. No measured shift was compared for Ac.", "limits": "There is no silicon channel, gate metal or fixed charge, and the layer was put at the interface by hand. The potentials have no explicit long-range electrostatics. PET-MAD's energies favour large dipoles more than r²SCAN's do, so it probably exaggerates differences between layers. The slab's free faces can set its gap. The melt's height is fixed by an assumed volume for each oxide, which the added thickness mostly repeats.", "note": "This is one small glass. Its step scatters from glass to glass by 0.6 to 1.2 V, depending on the layer, so only the mean of many is a prediction. A state's shares are as the DFT code divides it among the atoms, and another division would give other shares.", "zero_of_the_shifts": "The blank only adds HfO₂ to HfO₂, which should shift nothing, yet its vacuum step lies 0.21 ± 0.05 V from that of the stack with no layer, for an unknown cause. So the zero of these shifts is unsure by about that much, and those from the blank were mostly more negative than the measured ones.", "threshold_shift_of_all_cells_V": {"mean": -0.321, "standard_error": 0.074, "cells": 128, "mean_from_the_stack_with_no_layer": -0.108}, "r2SCAN": {"vacuum_step_hafnia_less_silica_eV": -0.761, "slab_gap_eV": 4.063, "highest_filled_state_shares": {"Si": 0.0, "O": 0.94, "Hf": 0.04, "Ac": 0.01}, "lowest_empty_state_shares": {"Si": 0.06, "O": 0.63, "Hf": 0.1, "Ac": 0.21}, "threshold_shift_V": -1.06, "largest_force_left_eV_per_angstrom": 0.11, "dopants": {"Ac": {"effective_coordination_number": 4.92, "oxygen_bond_angstrom": 2.479, "share_of_its_oxygens_on_Si": 0.2, "share_of_its_oxygens_on_Hf": 0.87}}, "Si_O_Si_bridges": 45, "oxygens_on_one_Si": 6, "O_O_bonds": 0}, "structure_from_the_learned_potentials": {"cell_angstrom": [10.5, 10.5, 28.0], "elements": "Si Si Si O O O O O Si O O O O O O O O O Si O Si O O O Si O O O O O Si O Si O O Si Si O Si Si Si O O O Si O O O Si O O Si O Si Si O O O O O O O O Si O O O Si Si O Si Si Hf O O Hf Hf O Hf O O O O O O Hf O Hf O Hf Hf O O Hf Hf O O O O Hf O O Hf O O O O Hf Hf Hf O Hf O O O O O Hf O O O O O Hf O Hf Hf O Hf O O O Hf O Hf O O O O O Hf O O O Ac O Ac O O Ac Ac O O O", "tags": "1010001100100101101101001010101101011000111101100110110100011001010110001221222122211212222212121222111211211122111121211121212211112222212111211111111111", "positions_angstrom": [[5.17, 8.135, 11.113], [5.356, 6.507, 5.799], [5.434, 1.634, 9.207], [4.18, 5.397, 5.638], [1.628, 4.806, 5.566], [1.114, 8.47, 7.733], [4.282, 1.993, 10.385], [5.466, 4.108, 12.017], [8.049, 5.33, 6.011], [6.78, 2.412, 8.464], [7.738, 0.987, 12.124], [6.089, 2.103, 5.947], [2.906, 4.525, 7.862], [2.775, 2.446, 12.536], [0.042, 10.028, 5.934], [9.103, 3.282, 11.76], [5.236, 6.73, 11.903], [6.75, 5.894, 5.206], [3.012, 5.582, 9.056], [6.025, 9.222, 11.962], [1.043, 8.726, 6.141], [5.71, 7.978, 9.602], [2.514, 9.02, 5.581], [9.442, 9.755, 8.267], [0.431, 1.882, 9.413], [4.476, 9.098, 7.485], [3.612, 8.5, 10.807], [7.927, 3.803, 6.519], [2.855, 1.922, 15.179], [8.487, 1.21, 6.716], [9.893, 4.306, 10.752], [1.859, 1.522, 10.026], [0.017, 8.71, 8.891], [0.192, 5.299, 11.853], [3.513, 2.834, 5.925], [2.808, 3.178, 14.048], [9.212, 1.599, 11.758], [0.571, 7.324, 5.48], [4.574, 1.642, 6.298], [4.758, 7.742, 8.319], [2.938, 1.502, 11.223], [9.677, 1.231, 10.238], [6.16, 0.511, 10.144], [2.574, 10.474, 11.85], [0.358, 5.767, 5.919], [0.345, 3.472, 9.742], [0.947, 9.232, 10.136], [5.62, 6.753, 7.382], [9.351, 6.058, 8.445], [1.718, 5.882, 9.988], [8.943, 5.088, 9.696], [4.083, 9.208, 5.904], [4.25, 5.123, 9.987], [1.623, 6.104, 11.596], [9.804, 0.37, 7.138], [9.686, 7.406, 9.278], [4.896, 7.964, 5.18], [0.142, 5.61, 7.54], [4.504, 1.344, 7.903], [5.32, 1.011, 12.926], [2.979, 5.451, 12.228], [0.369, 1.413, 7.843], [4.37, 0.25, 5.48], [4.51, 5.294, 11.585], [9.456, 5.36, 5.184], [1.56, 7.691, 12.09], [3.315, 7.041, 8.485], [2.134, 9.014, 11.222], [6.284, 0.33, 11.77], [8.207, 6.273, 7.331], [3.06, 4.377, 6.239], [7.349, 2.369, 6.927], [8.317, 4.998, 18.686], [9.905, 5.133, 22.764], [6.409, 7.94, 22.82], [8.174, 9.999, 18.642], [1.159, 9.091, 22.388], [9.907, 10.383, 22.765], [8.156, 3.84, 22.393], [1.188, 3.462, 17.17], [1.157, 7.621, 20.998], [1.156, 5.097, 20.806], [2.906, 5.133, 22.76], [2.999, 9.016, 18.317], [6.288, 8.962, 18.506], [2.907, 1.257, 21.29], [1.507, 4.061, 14.246], [8.159, 9.09, 22.393], [6.404, 2.69, 22.82], [6.406, 1.254, 21.295], [1.157, 3.841, 22.388], [8.155, 2.369, 21.006], [8.21, 0.884, 17.228], [2.908, 6.507, 21.29], [9.874, 2.27, 17.59], [4.666, 10.346, 20.807], [8.672, 6.0, 16.912], [2.908, 7.943, 22.815], [4.662, 5.097, 20.808], [4.658, 3.841, 22.39], [7.413, 4.214, 14.326], [1.146, 0.999, 17.255], [1.197, 10.058, 18.655], [8.158, 7.62, 21.004], [4.506, 6.196, 16.987], [9.796, 2.323, 15.57], [8.156, 5.094, 20.81], [4.48, 5.082, 18.642], [5.952, 3.154, 13.71], [10.006, 7.554, 17.531], [4.66, 7.621, 21.002], [9.905, 1.255, 21.293], [2.856, 6.243, 19.17], [9.912, 0.943, 19.166], [4.873, 3.323, 17.56], [6.326, 1.024, 19.084], [8.156, 10.345, 20.81], [6.421, 2.02, 17.228], [6.406, 5.131, 22.767], [0.796, 8.941, 16.773], [2.88, 3.753, 18.928], [8.443, 8.71, 17.012], [1.156, 10.346, 20.806], [4.535, 0.212, 14.926], [9.91, 7.942, 22.816], [4.647, 10.089, 18.745], [4.661, 9.091, 22.391], [1.155, 2.37, 20.999], [1.212, 4.94, 18.635], [9.988, 8.939, 19.035], [6.443, 5.871, 18.989], [9.934, 6.296, 19.178], [6.408, 6.504, 21.294], [4.658, 2.371, 21.0], [9.906, 6.506, 21.292], [6.408, 10.381, 22.769], [2.908, 10.383, 22.759], [9.955, 3.786, 18.949], [2.905, 2.693, 22.814], [5.248, 8.977, 15.438], [2.89, 2.315, 17.495], [4.479, 0.699, 17.022], [9.908, 2.692, 22.817], [6.043, 1.739, 15.278], [2.82, 7.695, 16.159], [4.236, 3.89, 14.357], [0.712, 0.425, 14.837], [7.839, 3.414, 17.558], [10.256, 1.13, 12.841], [9.738, 4.415, 14.71], [6.555, 7.345, 16.586], [1.002, 6.215, 16.995], [2.801, 9.743, 14.759], [2.918, 1.011, 19.139]]}, "structure_after_r2SCAN": {"cell_angstrom": [10.5, 10.5, 28.0], "elements": "Si Si Si O O O O O Si O O O O O O O O O Si O Si O O O Si O O O O O Si O Si O O Si Si O Si Si Si O O O Si O O O Si O O Si O Si Si O O O O O O O O Si O O O Si Si O Si Si Hf O O Hf Hf O Hf O O O O O O Hf O Hf O Hf Hf O O Hf Hf O O O O Hf O O Hf O O O O Hf Hf Hf O Hf O O O O O Hf O O O O O Hf O Hf Hf O Hf O O O Hf O Hf O O O O O Hf O O O Ac O Ac O O Ac Ac O O O", "tags": "1010001100100101101101001010101101011000111101100110110100011001010110001221222122211212222212121222111211211122111121211121212211112222212111211111111111", "positions_angstrom": [[5.257, 8.036, 11.126], [5.356, 6.507, 5.799], [5.448, 1.607, 9.183], [4.18, 5.397, 5.638], [1.628, 4.806, 5.566], [1.114, 8.47, 7.733], [4.297, 1.962, 10.327], [5.487, 3.992, 11.954], [8.049, 5.33, 6.011], [6.78, 2.412, 8.464], [7.603, 1.121, 12.018], [6.089, 2.103, 5.947], [2.906, 4.525, 7.862], [2.731, 2.424, 12.383], [0.042, 10.028, 5.934], [9.138, 3.26, 11.759], [5.369, 6.628, 11.907], [6.75, 5.894, 5.206], [3.041, 5.574, 9.058], [6.218, 9.113, 11.872], [1.043, 8.726, 6.141], [5.719, 7.933, 9.588], [2.514, 9.02, 5.581], [9.442, 9.755, 8.267], [0.44, 1.873, 9.401], [4.476, 9.098, 7.485], [3.674, 8.387, 10.916], [7.927, 3.803, 6.519], [2.792, 1.626, 14.94], [8.487, 1.21, 6.716], [9.941, 4.286, 10.756], [1.859, 1.415, 9.962], [0.017, 8.71, 8.891], [0.234, 5.266, 11.856], [3.513, 2.834, 5.925], [2.806, 2.973, 13.95], [9.147, 1.578, 11.648], [0.571, 7.324, 5.48], [4.574, 1.642, 6.298], [4.758, 7.742, 8.319], [2.958, 1.427, 11.147], [9.583, 1.287, 10.104], [6.137, 0.391, 10.02], [2.583, 10.412, 11.796], [0.358, 5.767, 5.919], [0.429, 3.456, 9.781], [0.982, 9.157, 10.134], [5.62, 6.753, 7.382], [9.351, 6.058, 8.445], [1.75, 5.858, 9.994], [8.991, 5.06, 9.689], [4.083, 9.208, 5.904], [4.292, 5.121, 9.964], [1.668, 6.053, 11.6], [9.804, 0.37, 7.138], [9.672, 7.41, 9.268], [4.896, 7.964, 5.18], [0.142, 5.61, 7.54], [4.504, 1.344, 7.903], [5.145, 0.791, 12.689], [3.055, 5.459, 12.221], [0.369, 1.413, 7.843], [4.37, 0.25, 5.48], [4.577, 5.221, 11.562], [9.456, 5.36, 5.184], [1.545, 7.637, 12.091], [3.315, 7.041, 8.485], [2.176, 8.935, 11.22], [6.259, 0.243, 11.646], [8.207, 6.273, 7.331], [3.06, 4.377, 6.239], [7.349, 2.369, 6.927], [8.241, 4.511, 18.351], [9.836, 4.58, 22.406], [6.339, 7.387, 22.461], [8.034, 9.436, 18.264], [1.089, 8.538, 22.03], [9.838, 9.83, 22.407], [8.086, 3.288, 22.035], [1.089, 2.998, 16.857], [1.088, 7.068, 20.64], [1.086, 4.544, 20.448], [2.836, 4.58, 22.402], [2.914, 8.537, 17.929], [6.182, 8.434, 18.08], [2.838, 0.705, 20.932], [1.601, 3.977, 14.159], [8.09, 8.537, 22.035], [6.334, 2.138, 22.462], [6.337, 0.701, 20.937], [1.087, 3.288, 22.03], [8.085, 1.817, 20.648], [8.13, 0.36, 16.902], [2.838, 5.954, 20.932], [9.78, 1.777, 17.308], [4.596, 9.794, 20.449], [8.64, 5.483, 16.585], [2.838, 7.39, 22.457], [4.593, 4.545, 20.45], [4.588, 3.288, 22.032], [7.234, 4.247, 14.351], [1.088, 0.538, 16.928], [1.115, 9.564, 18.289], [8.088, 7.067, 20.646], [4.478, 5.766, 16.637], [9.726, 1.899, 15.292], [8.087, 4.541, 20.452], [4.435, 4.629, 18.277], [5.986, 2.996, 13.64], [9.92, 7.082, 17.188], [4.59, 7.069, 20.644], [9.835, 0.702, 20.934], [2.78, 5.754, 18.809], [9.858, 0.422, 18.828], [4.844, 2.854, 17.274], [6.26, 0.47, 18.76], [8.087, 9.792, 20.452], [6.359, 1.528, 16.944], [6.337, 4.578, 22.409], [0.69, 8.479, 16.401], [2.819, 3.286, 18.574], [8.326, 8.15, 16.632], [1.086, 9.794, 20.448], [4.519, -0.184, 14.621], [9.841, 7.39, 22.458], [4.583, 9.556, 18.38], [4.591, 8.538, 22.032], [1.085, 1.817, 20.641], [1.14, 4.463, 18.287], [9.892, 8.438, 18.68], [6.383, 5.355, 18.663], [9.867, 5.802, 18.833], [6.339, 5.952, 20.936], [4.588, 1.819, 20.642], [9.837, 5.953, 20.934], [6.338, 9.828, 22.411], [2.839, 9.831, 22.4], [9.885, 3.302, 18.634], [2.836, 2.14, 22.456], [5.292, 8.592, 14.987], [2.82, 1.847, 17.19], [4.464, 0.252, 16.688], [9.838, 2.14, 22.459], [6.072, 1.397, 14.974], [2.742, 7.212, 15.793], [4.256, 3.625, 14.282], [0.649, -0.01, 14.558], [7.786, 2.89, 17.289], [10.188, 0.918, 12.615], [9.801, 4.096, 14.653], [6.534, 6.709, 15.887], [0.898, 5.734, 16.615], [2.793, 9.373, 14.484], [2.851, 0.5, 18.794]]}, "run_times": ["melt and quench of 2 cells with the learned potential PET-MAD, 64 runs (154 atoms): 1,925 to 4,629 s each on 4 vCPUs (AMD EPYC, Intel Xeon).", "r²SCAN relaxation, 128 runs (154 atoms): 229 to 1,231 s each on 16 vCPUs (AMD EPYC, Intel Xeon).", "HSE06 single point, 4 runs (154 atoms): 626 to 1,275 s each on 16 vCPUs (AMD EPYC)."]}